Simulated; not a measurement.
{"formula": "Ra2LaIrO6", "space_group": "Fm-3m", "property": "orbital make-up of the electronic states", "method": {"name": "r²SCAN, with Löwdin's projections of the states", "program": "our DFT code", "known_error": "In our tests on 61 crystals, our DFT code and VASP agreed within 0.05 eV on a centre and 1 point on a share nine times in ten, but another choice of orbitals often changes a share by 10 to 60% of itself, and typically moves a centre by 0.1 eV, or by 0.3 for an early metal's d and 0.7 for a metal's p."}, "notes": ["Our DFT code projects the states on free atoms' orbitals, made orthogonal by Löwdin's method, and our own script averages over energy, so counts and shares are approximate.", "A shell's centre is the mean energy of the middle 80% of its filled states, over all its element's atoms, and its marks are the means around their 10% and 90% points. Its count includes its share of the bonds, so a formally empty shell has one too.", "What a shell has below the lowest energy that is counted, as in the 2s bands of N, O and F, is left out, so its count can be short.", "Energies are from the Fermi level, and states are counted down to −12 eV. A shell may have gaps between its marks, so its centre is a mean and needn't be a level. Weight in a distant band can pull a mark far out, and the centre too.", "Densities of states are of both spins, and are converged to about 5%, except beside narrow peaks and in dips. Those at the Fermi level are averaged over about 0.1 eV, so beside a steep edge they take in its tail.", "The rest of the states lies in shells that aren't named, such as most elements' outer s, or in no orbital, as between the atoms. Most metals' empty p shells aren't projected on, so their neighbours' counts and shares take in part of that weight.", "The empty d shell of Ra is projected on for the shares, and not for the counts.", "The d shells of Ra and La are wide enough to take in part of the neighbours' states, so their weight in the filled states and at the Fermi level can be too high.", "The f shell of La is empty in the free atom, so its count is mixed in from other states, and its weight in the filled states and at the Fermi level depends much on the projection.", "These states are calculated without spin–orbit coupling, which would split Ir 5d.", "The remaining notes are on the crystal's structure and ground state.", "Nearly all the compounds of Ra from which the hull is built are copies of like elements' compounds, so a missing competing phase is likelier than usual.", "Without a U, r²SCAN can turn an insulating oxide or halide with moments into a metal.", "The magnetic orders were compared without spin–orbit coupling, which is strong on Ir, and can change which is lowest.", "r²SCAN can give a metal moments that are too large, or that the real one lacks, and can choose the wrong order."], "caution": "The crystal's structure or ground state is in some doubt; see the notes after the results.", "values": {"filled_shells": {"La 5d": {"electrons_per_atom": 1.5, "centre_eV": -4.07, "lower_mark_eV": -8.7, "upper_mark_eV": -1.4}, "La 4f": {"electrons_per_atom": 0.3, "centre_eV": -3.05, "lower_mark_eV": -5.8, "upper_mark_eV": -1.3}, "Ir 5d": {"electrons_per_atom": 6.3, "centre_eV": -4.58, "lower_mark_eV": -6.5, "upper_mark_eV": -0.5}, "O 2p": {"electrons_per_atom": 5.0, "centre_eV": -3.45, "lower_mark_eV": -6.1, "upper_mark_eV": -1.8}}, "states_at_the_fermi_level_per_eV_per_atom": 0.33, "mean_states_per_eV_per_atom_in_ranges_from_the_fermi_level": {"−1.5 to 0 eV": 0.26, "−0.3 to 0 eV": 0.24, "0 to 0.3 eV": 0.47, "0 to 1.5 eV": 0.13}, "shares_at_the_fermi_level_percent": {"Ir 5d": 55, "O 2p": 33, "La 5d": 4, "Ra 6d": 4, "La 4f": 1, "the rest": 4}, "states_at_the_fermi_level_per_eV_per_atom_of_its_element": {"Ra 6d": 0.06, "La 5d": 0.13, "La 4f": 0.043, "Ir 5d": 1.81, "O 2p": 0.18}}, "structure": {"cell": {"a": 8.655}, "sites": [["Ra", "8c", 0.25, 0.25, 0.25], ["La", "4a", 0, 0, 0], ["Ir", "4b", 0.5, 0.5, 0.5], ["O", "24e", 0.2723, 0, 0]], "relaxed_in": "r²SCAN", "starting_structure": "a guess, made by putting other elements into another crystal's structure, with its cell estimated from like compounds, by learned potentials and a fit to DFT's volumes"}, "ground_state": {"method": "r²SCAN", "program": "our DFT code", "energy_above_hull_meV_per_atom": 0, "magnetic_order": "ferromagnetic"}, "notes_on_the_results": {"notes": ["Within 1.5 eV of the Fermi level the density of states, per eV and atom and averaged over about 0.1 eV, is highest (0.59) at −0.80 eV. It stays above half of that from −1.13 to −0.63 eV. Within 1.5 eV of the Fermi level it is lowest (0.000) at the upper end of that range.", "The remaining notes are on the crystal's structure and ground state.", "The Ir ions lie on a symmetry axis and, by a rough count from the net moment, may have their d level partly filled. Uniform strains that split it led to no clearly lower state, but no run started from a Jahn–Teller distortion that alternates from ion to ion. So r²SCAN could have missed a gap that needs such a distortion, or an order of the orbitals or charges.", "By the formula's charges, its Ir has four 5d electrons, and in an octahedron spin–orbit coupling usually leaves such an ion with no moment (J = 0). So the real crystal may well have no moments on Ir, and no order of them. In our tests K₂OsBr₆ and Ba₂YIrO₆ kept their moments even with the coupling, though both are really non-magnetic (Warzanowski et al., doi:10.1103/PhysRevB.108.125120, 2023; and Hammerath et al., arXiv:1707.06027, 2017)."]}, "run_times": {"this_property": ["Our DFT code, r²SCAN single point with density of states, 2 runs (10 atoms, 7×7×7 k-mesh, 13×13×13 k-mesh for the density of states, spin-polarised): 23 to 25 s each on 16 vCPUs (Intel Xeon).", "Of these, the runs added for the analysis of the shells (methods run: r²SCAN) used 6.1 vCPU-minutes.", "Of these, the runs added for the analysis of the Fermi level (methods run: r²SCAN) used 6.7 vCPU-minutes.", "A calculation may also rest on runs that weren't added for it."]}}